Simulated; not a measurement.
{"formula": "LaCuSe2", "space_group": "P2_1/c", "property": "point defect", "of": {"defect": "Zr on La's site"}, "method": {"name": "DD-RSH-CAM supercell at one k-point, with the atoms held where r²SCAN left them after a search in PBEsol, and corrected for its size", "program": "VASP 6.6.1, with our DFT code for the band gap and the permittivities, our DFT code for the step to the valence-band top, and pydefect 0.10.1 for the correction", "known_error": "Seventeen donors' levels were 0.19 eV from measured ones on average, but the six deeper than 0.1 eV were 0.4 off and the worst 1.7. Any check of this hybrid's levels against measurement, here or in the notes, used r²SCAN's step from the supercell's highest filled level to the valence-band top. None was repeated with the hybrid's own step, which is used here. That step is calculated in our DFT code, and is taken to be the same in VASP."}, "notes": ["Charges from +1 to −1 were calculated, in a supercell of 48 atoms whose images lie 10.2 Å apart. There, at one mean-value k-point, away from Γ, VASP relaxed eleven defect structures with PBEsol, and then, with r²SCAN, the best at each charge that the defect held. A relaxation stops, often at its first step in the second functional, once it is predicted to gain under 4 meV more in the first or 8 meV in the second, and that gain is counted. One that runs out of steps may have up to 50 meV left. The size correction (after Kumagai and Oba) uses a static permittivity of 17 to 21 by axis.", "Where Zr has a partly filled d or f shell, its levels are less sure, since its structures and spins come from semilocal functionals, and a hybrid too can misplace such a shell. Much of the conduction-band bottom lies on La, whose 4f levels r²SCAN misplaces, so the defect's levels are less sure than usual.", "Only the nearest neighbours are listed, so longer bonds may be left out.", "The remaining notes are on the crystal's structure and ground state.", "r²SCAN puts Cu's and Ag's filled d levels too high, so such a compound's gap is typically 0.6 to 1.1 eV too narrow, and can close."], "structure": {"cell": {"a": 6.853, "b": 7.596, "c": 7.24, "beta": 97.26}, "sites": [["La", "4e", 0.191, 0.0503, 0.2999], ["Cu", "4e", 0.4314, 0.6571, 0.452], ["Se", "4e", 0.0901, 0.7249, 0.4985], ["Se", "4e", 0.4088, 0.1144, 0.7229]], "relaxed_in": "r²SCAN", "starting_structure": "a measured one from the Crystallography Open Database"}, "values": {"host_band_gap_eV": 1.91, "stable_charges": [1, 0], "further_charges_may_be_stable": true, "transition_levels": [{"charges": "+1/0", "above_valence_band_eV": 1.45, "below_conduction_band_eV": 0.45}]}, "ground_state": {"method": "r²SCAN", "program": "our DFT code", "energy_above_hull_meV_per_atom": 0, "magnetic_order": "none"}, "notes_on_the_results": {"notes": ["VASP then ran DD-RSH-CAM on four of the defect's structures and on the perfect cell, with the atoms held. Those are the states that were stable in r²SCAN or might become so, with any other spin that lay lowest in PBEsol but that neither of the two could hold, and the hybrid hasn't tested any other charge. The valence-band top is the perfect cell's highest level, moved by DD-RSH-CAM's own step from its k-point to the true top, and the gap of 1.9 eV is DD-RSH-CAM's by our DFT code. The step from the perfect cell's highest filled level to the valence-band top is 0.36 eV, by two DD-RSH-CAM runs in our DFT code on r²SCAN's structures: the perfect supercell at its one k-point, and the crystal's own cell on a k-mesh. Having only one k-point shifts that level, usually downwards through the exact exchange, and counting the step from it cancels that error. DD-RSH-CAM's share of exact exchange falls from 100% at short range to 11% at long range, which is the inverse of the crystal's electronic permittivity, and is half way between at 0.4 Å. In our tests DD-RSH-CAM gives Cu₂O its measured gap, but makes those of CuCl, CuBr and CuI 0.5 to 0.8 eV too wide.", "As the Fermi level rises through the gap, the defect's charge goes from +1 to 0. (+1/0) lies 1.45 eV above the valence-band top and 0.45 eV below the conduction-band bottom. No negative state was found to be stable in the gap (but no starting structure put a second electron into the first one's distortion).", "Counting from the valence-band top, the study from r²SCAN's energies, in HSE06's gap of 1.7 eV, has (+1/0) at 1.35 eV. That puts (+1/0) 0.38 eV below HSE06's conduction-band bottom. That study's energy at a charge of 0 isn't plain r²SCAN's, whose self-interaction tends to spread a carrier. The trapped electron's energy is taken from its orbital, as calculated in the same structure without that carrier. Not all of that study's levels are settled.", "At a charge of +1, it has 7 Se at 2.75 to 3.46 Å and 3 Cu at 3.35 to 3.44 Å, where La had 7 Se at 2.98 to 3.27 Å and 3 Cu at 3.45 to 3.55 Å. At a charge of 0, with one unpaired electron and 81% of the atoms' spin on one Zr, it has 7 Se at 2.80 to 3.46 Å and 3 Cu at 3.28 to 3.51 Å, where La had 7 Se at 2.98 to 3.27 Å and 3 Cu at 3.45 to 3.55 Å.", "With self-interaction taken out, the study in r²SCAN traps an electron 0.38 eV from the conduction-band bottom, at a charge of 0. Methods can differ by half an eV or more on such a carrier, even on one structure."]}, "run_times": {"this_property": ["Our DFT code, r²SCAN DFPT permittivity and Born charges with their ground state (16 atoms, 60 k-points, further k-points of its own for the field's response): 2.5 min on 16 vCPUs (AMD EPYC).", "Our DFT code, RPA@r²SCAN dielectric matrix at one q-point with its ground state (16 atoms, 2 k-points, 1,560 empty bands, 150 eV screening cutoff): 59 s on 16 vCPUs (AMD EPYC).", "Our DFT code, DD-RSH-CAM single point (16 atoms, 40 k-points): 8.6 min on 16 vCPUs (AMD EPYC).", "Our DFT code, DD-RSH-CAM's screened stand-in single point with band energies (16 atoms, 40 k-points, bands at 1 k-point): 7.4 min on 16 vCPUs (AMD EPYC).", "Our DFT code, r²SCAN single point (16 atoms, 36 k-points): 19 s on 4 vCPUs (AMD EPYC).", "Our DFT code, HSE06 single point with band energies (16 atoms, 40 k-points, bands at 1 k-point): 4.7 min on 16 vCPUs (AMD EPYC).", "Our DFT code, r²SCAN single point with band energies (16 atoms, 60 k-points, bands at 4 k-points): 26 s on 4 vCPUs (AMD EPYC).", "Our DFT code, r²SCAN DFPT Γ-point phonons, permittivity and Born charges with their ground state (16 atoms, 60 k-points, further k-points of its own for the field's response): 4.2 min on 16 vCPUs (AMD EPYC).", "pydefect, finite-size charge corrections, 18 runs: 2 to 3 s each on 4 vCPUs, summing to 43 s.", "Our DFT code, DD-RSH-CAM single point of the perfect supercell for the step to the valence-band top (48 atoms, 1 k-point): 36 s on 16 vCPUs (Intel Xeon).", "Our DFT code, DD-RSH-CAM single point with band edges for the step to the valence-band top (16 atoms, 64 k-points): 76 s on 16 vCPUs (Intel Xeon).", "Its runs, timed or not, include those on the perfect crystal, and the semilocal search for the defect's structures."]}}